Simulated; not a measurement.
{"formula": "AuZnAl", "space_group": "Fddd", "property": "optical response and colour of a metal", "method": {"name": "r²SCAN", "program": "dft", "known_error": "In our tests on 21 metals, its reflectance near 633 nm missed the measured one by 4 percentage points in the median, but by 19 to 28 in copper, TiN and AuAl₂, and in an earlier test by 38 in VN."}, "notes": ["The spectrum is that of independent particles, without local fields or spin–orbit coupling. The free electrons' damping isn't calculated, but taken as 0.1 eV. The transitions between bands are smeared by 0.1 eV, and their lifetimes, which would smooth peaks and dips, are left out.", "A reflectance is a flat surface's at normal incidence, and the colour is that of its mirror reflection in daylight. They and ε are means over polarisations. The film is free-standing and has that mean ε, and the sunlight is AM1.5G. The sphere is far smaller than the wavelength, and a value for a range is a mean over photon energy. The dip is the lowest clear local minimum from 390 to 750 nm, and its place is only rough.", "r²SCAN puts the filled d bands of Au too high, so any transitions from them begin too low, in a true metal by some tenths of an eV.", "The lowest plasmon is taken as the first energy at which ε₁ rises through zero with an ε₂ under 2, or under 5 if that zero is sharp. The strongest peak of energy loss can lie far higher. Over 8 eV ε₁ often grazes zero, so the plasmon can be many eV wide, and another zero could have counted. Its energy hasn't been tested against measurement."], "values": {"unscreened_plasma_energy_of_free_electrons_eV": 7.05, "least_unscreened_plasma_energy_over_polarisations_eV": 6.57, "polarisation_of_plasmon_and_onset": "along b", "lowest_plasmon_eV": 8.84, "interband_onset_eV": null, "reflectance_percent": {"450 nm": 56, "550 nm": 85, "633 nm": 88, "650 nm": 88}, "permittivity_at_633_nm": {"ε1": -20, "ε2": 6.5}, "dip_in_reflectance": {"wavelength_nm": 390, "reflectance_percent": 42}, "interband_ε2": {"0.5 eV": 112, "0.75 eV": 51, "1 eV": 33, "1.25 eV": 23, "1.5 eV": 15, "2 eV": 5.5, "3 eV": 6.2, "5 eV": 4.2}, "plasmonic_quality_−ε1/ε2_at_633_nm": 3.1, "colour_CIELAB": {"L*": 93, "a*": -5, "b*": 21, "C*": 21}, "sunlight_absorbed_by_an_opaque_piece_percent": 18, "daylight_through_a_10_nm_film_percent": 43, "width_of_hyperbolic_range_eV": 0.0, "absorption_of_a_small_sphere_in_water_um2_per_um3": {"400 to 700 nm": 28, "700 to 1350 nm": 1.5}, "mean_interband_ε2_from_800_to_2500_nm": 40}, "structure": {"origin_choice": 2, "cell": {"a": 8.525, "b": 8.592, "c": 11.884}, "sites": [["Au", "16f", 0.125, 0.3667, 0.125], ["Zn", "16g", 0.125, 0.125, 0.5059], ["Al", "16g", 0.125, 0.125, 0.2532]], "relaxed_in": "r²SCAN", "starting_structure": "a calculated one from the Alexandria database"}, "ground_state": {"method": "r²SCAN", "program": "dft", "energy_above_hull_meV_per_atom": 33, "magnetic_order": "none"}, "notes_on_the_results": {"notes": ["The free electrons' plasma energy is 7.05 eV (7.0 along a, 7.6 along b and 6.6 along c). The plasmon is given for light polarised along b, where the crystal conducts best. That polarisation's ε₁ first rises through zero at 3.03 eV, but with an ε₂ of 6.4 that is too damped to count as a plasmon. The lowest zero that is sharp, or has little loss, is the plasmon at 8.84 eV.", "Up to 8 eV, the mean ε₂ of the transitions between bands has a local peak of 11 at 3.6 eV. For light polarised along b, the ε₂ of the transitions between bands is already over 1 at 0.3 eV, the lowest energy that is looked at, so no onset is given. A clear window, in which it stays under 1 just above the plasmon, is looked for only where the plasmon lies under 5 eV.", "Between 0.5 and 5 eV, a small sphere of it in water absorbs with its most prominent peak at 2.76 eV, where its cross-section for each volume is 61 μm² per μm³ and ε is −3.3 + 4.5i for the polarisation that absorbs most. By 5 eV that cross-section has risen further, to 124. The sphere's plasmon needs ε₁ near −3.5 and a small ε₂.", "From 3.04 eV to 3.33 eV, ε₁ is negative for one polarisation and positive for another. But to count as hyperbolic it has to be larger in size than ε₂ in both, and no such range is 0.05 eV wide. Within that stretch it comes nearest at 3.16 eV, where ε is −3.9 + 6.7i along a, 0.84 + 8.5i along b and −0.02 + 6.7i along c."]}, "run_times": {"this_property": ["r²SCAN single point with independent-particle optics (12 atoms, 245 k-points, 134 bands, k·p interpolation between the k-points): 2.1 min on 4 vCPUs (AMD EPYC)."]}}